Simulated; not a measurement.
{"material": "amorphous SiO₂/largely crystalline HfO₂ with an oxide layer of 75% Th and 25% B", "family": "dipole layers between amorphous silica and largely crystalline hafnia", "design": {"dopant": "B", "codopant": "Th", "share": 75}, "added_cations_1e14_per_cm2": {"B": 1.81, "Th": 5.44}, "method": "Learned potentials made this structure. NEP89 quenched the two films, and PET-MAD relaxed them, and then, with every mass set to 25 u, melted the middle of the stack at 5000 K, held it at 3200 K for 4.5 ps, cooled it to 1400 K in 9 ps and then to 100 K, and relaxed it. r²SCAN at 500 eV (PAW, Γ point, dipole correction) then relaxed it for up to 12 steps, towards 0.12 eV/Å. Atoms tagged 0 stayed where the potentials put them, and those tagged 2 moved as one body. The undoped stacks' and crystalline oxides' values were calculated beforehand in the DFT code, with the same PAW files. A threshold shift is the vacuum step of a blank, which is the same stack with a layer of HfO₂, less this stack's.", "check_against_measurements": "This method missed its check: for six elements, differences between mean shifts were 0.32 V off, where 0.25 was allowed and predicting no change gives 0.44. That supports a large change's direction, and not its size. The other quantities are unchecked. No measured shift was compared for B. No measured shift was compared for Th.", "limits": "There is no silicon channel, gate metal or fixed charge, and the layer was put at the interface by hand. The potentials have no explicit long-range electrostatics. PET-MAD's energies favour large dipoles more than r²SCAN's do, so it probably exaggerates differences between layers. The slab's free faces can set its gap. The melt's height is fixed by an assumed volume for each oxide, which the added thickness mostly repeats.", "note": "This is one small glass. Its step scatters from glass to glass by 0.6 to 1.2 V, depending on the layer, so only the mean of many is a prediction. A state's shares are as the DFT code divides it among the atoms, and another division would give other shares.", "zero_of_the_shifts": "The blank only adds HfO₂ to HfO₂, which should shift nothing, yet its vacuum step lies 0.26 ± 0.05 V from that of the stack with no layer, for an unknown cause. So the zero of these shifts is unsure by about that much, and those from the blank were mostly more negative than the measured ones.", "threshold_shift_of_all_cells_V": {"mean": -0.376, "standard_error": 0.064, "cells": 128, "mean_from_the_stack_with_no_layer": -0.111}, "r2SCAN": {"vacuum_step_hafnia_less_silica_eV": -2.025, "slab_gap_eV": 3.559, "highest_filled_state_shares": {"O": 0.93, "Si": 0.0, "Hf": 0.02, "Th": 0.04, "B": 0.0}, "lowest_empty_state_shares": {"O": 0.39, "Si": 0.0, "Hf": 0.61, "Th": 0.0, "B": 0.0}, "threshold_shift_V": 0.329, "largest_force_left_eV_per_angstrom": 0.214, "dopants": {"B": {"effective_coordination_number": 3.45, "oxygen_bond_angstrom": 1.421, "share_of_its_oxygens_on_Si": 0.43, "share_of_its_oxygens_on_Hf": 0.14}, "Th": {"effective_coordination_number": 5.08, "oxygen_bond_angstrom": 2.3, "share_of_its_oxygens_on_Si": 0.32, "share_of_its_oxygens_on_Hf": 0.32}}, "Si_O_Si_bridges": 43, "oxygens_on_one_Si": 10, "O_O_bonds": 0}, "structure_from_the_learned_potentials": {"cell_angstrom": [10.5, 10.5, 30.0], "elements": "O O O O O Si Si O O O O O O O Si O O Si O O O Si Si Si Si O O Si O O O Si O Si O O O O O O O Si O O O Si O Si O O Si Si O O Si O Si O O Si Si O O O Si O Si O O Si O Si O O O O Hf Hf O Hf Hf O O O O O O O O Hf O O Hf Hf O Hf O Hf Hf O O O Hf O Hf Hf O Hf O Hf O O O O Hf O Hf Hf O Hf O Hf O Hf O O O O O O O O O O O O O O O Hf Hf Hf O O Th O Th Th O O O O O O O O B O O O O Th Th O Th O B", "tags": "00010000110000011110000101110100111110010010011010111110110100111001111021121221221111122221212221111121122211212212122211121112221211222121211211111111111111111111111", "positions_angstrom": [[8.595, 2.858, 5.5], [7.49, 2.323, 7.81], [4.572, 2.184, 8.094], [4.499, 6.292, 12.344], [8.938, 7.068, 8.751], [7.246, 3.088, 6.401], [4.482, 1.883, 6.505], [7.182, 4.684, 6.684], [8.371, 3.528, 12.607], [4.364, 0.17, 9.835], [0.291, 10.341, 8.164], [3.583, 8.041, 6.048], [9.866, 8.601, 6.458], [5.073, 6.066, 6.612], [10.054, 2.414, 6.102], [0.677, 7.635, 11.775], [2.044, 5.52, 12.36], [4.392, 1.771, 9.624], [3.049, 2.308, 10.386], [5.875, 2.416, 5.821], [7.478, 7.368, 6.65], [3.532, 6.531, 6.652], [8.811, 2.454, 8.732], [4.185, 7.908, 12.369], [6.568, 6.095, 7.187], [8.854, 3.623, 9.866], [1.873, 9.791, 10.525], [3.156, 2.295, 12.032], [2.935, 6.519, 8.173], [3.478, 4.99, 10.192], [10.207, 0.818, 5.764], [3.209, 9.513, 6.636], [3.868, 3.718, 12.498], [6.008, 2.834, 15.678], [0.579, 9.987, 12.841], [1.735, 2.268, 12.74], [8.984, 1.134, 9.629], [2.65, 5.409, 5.838], [6.499, 6.269, 8.808], [5.668, 2.259, 10.5], [4.184, 0.282, 6.26], [2.167, 3.931, 6.379], [10.075, 5.116, 11.857], [8.343, 9.506, 8.277], [10.048, 2.59, 7.712], [7.656, 6.802, 9.821], [4.234, 1.123, 12.411], [9.527, 10.202, 9.174], [7.799, 5.668, 10.955], [0.786, 3.398, 5.676], [3.538, 5.132, 11.805], [0.652, 9.23, 11.434], [9.842, 9.399, 10.511], [3.859, 8.259, 10.776], [0.795, 6.058, 11.472], [2.064, 4.099, 8.014], [3.302, 9.465, 9.84], [3.049, 8.289, 13.447], [1.741, 9.798, 6.04], [8.729, 4.387, 11.3], [8.673, 8.107, 7.482], [3.147, 9.31, 8.238], [1.044, 5.817, 9.881], [5.6, 8.576, 12.757], [6.956, 9.039, 11.964], [3.262, 2.797, 5.975], [2.335, 5.307, 9.084], [7.23, 8.124, 10.642], [6.607, 0.036, 11.452], [5.79, 1.35, 11.865], [8.082, 9.129, 13.087], [0.245, 10.005, 6.574], [3.991, 2.696, 24.433], [4.768, 6.207, 20.704], [2.639, 9.801, 20.493], [1.549, 2.696, 24.494], [9.437, 0.908, 20.373], [2.699, 4.445, 24.068], [9.199, 7.945, 22.479], [1.457, 9.529, 18.778], [0.11, 6.194, 22.97], [9.24, 9.7, 24.43], [5.799, 1.185, 15.576], [2.184, 7.555, 19.328], [10.481, 9.65, 20.861], [5.977, 6.463, 16.863], [10.45, 2.72, 20.863], [9.239, 2.699, 24.432], [6.798, 2.697, 24.487], [2.698, 0.945, 24.067], [6.479, 0.947, 22.669], [4.877, 4.424, 18.772], [7.945, 4.446, 24.061], [3.705, 4.316, 20.38], [1.549, 9.693, 24.492], [0.112, 2.697, 22.964], [9.201, 0.953, 22.476], [1.241, 2.813, 18.898], [3.975, 0.86, 20.23], [5.183, 9.685, 20.84], [8.05, 9.94, 20.249], [6.454, 2.158, 13.035], [2.698, 7.944, 24.07], [0.326, 0.904, 18.874], [0.748, 6.183, 18.4], [5.36, 6.197, 22.959], [6.474, 4.447, 22.67], [7.945, 7.946, 24.062], [9.562, 6.08, 17.219], [6.362, 2.917, 19.038], [3.951, 0.947, 22.482], [8.102, 2.392, 19.915], [6.798, 6.198, 24.485], [3.992, 9.699, 24.439], [9.188, 8.088, 20.291], [3.95, 7.951, 22.483], [3.767, 8.093, 20.399], [7.948, 0.947, 24.059], [1.227, 0.946, 22.678], [0.114, 9.694, 22.963], [10.016, 6.18, 20.618], [9.112, 4.296, 20.306], [2.067, 2.87, 17.141], [5.361, 2.697, 22.961], [7.51, 9.906, 17.384], [0.252, 3.74, 15.054], [2.708, 2.474, 20.254], [1.225, 4.448, 22.682], [1.551, 6.194, 24.5], [3.994, 6.197, 24.436], [7.42, 7.582, 19.458], [6.799, 9.698, 24.487], [1.84, 5.905, 16.775], [10.342, 8.167, 18.677], [9.196, 4.453, 22.477], [3.947, 4.451, 22.48], [9.24, 6.196, 24.441], [5.151, 2.729, 20.813], [1.227, 7.941, 22.681], [6.541, 9.546, 19.001], [5.36, 9.698, 22.964], [5.984, 6.242, 18.812], [4.526, 3.496, 15.552], [6.476, 7.948, 22.671], [7.685, 9.958, 15.152], [10.244, 4.175, 18.689], [0.23, 1.495, 14.18], [8.936, 5.481, 15.346], [9.968, 10.076, 15.328], [2.216, 0.457, 15.018], [7.327, 4.817, 19.553], [4.987, 8.126, 18.79], [5.444, 8.687, 15.924], [7.449, 7.504, 15.363], [2.017, 9.037, 16.895], [5.619, 0.954, 18.924], [7.639, 2.697, 13.567], [6.688, 3.09, 17.142], [7.193, 3.551, 14.734], [8.49, 1.612, 14.12], [2.025, 4.813, 19.48], [3.872, 10.476, 16.268], [2.422, 4.252, 15.507], [10.381, 6.824, 14.526], [1.142, 8.583, 14.729], [3.105, 0.431, 18.354], [6.245, 7.547, 16.034]]}, "structure_after_r2SCAN": {"cell_angstrom": [10.5, 10.5, 30.0], "elements": "O O O O O Si Si O O O O O O O Si O O Si O O O Si Si Si Si O O Si O O O Si O Si O O O O O O O Si O O O Si O Si O O Si Si O O Si O Si O O Si Si O O O Si O Si O O Si O Si O O O O Hf Hf O Hf Hf O O O O O O O O Hf O O Hf Hf O Hf O Hf Hf O O O Hf O Hf Hf O Hf O Hf O O O O Hf O Hf Hf O Hf O Hf O Hf O O O O O O O O O O O O O O O Hf Hf Hf O O Th O Th Th O O O O O O O O B O O O O Th Th O Th O B", "tags": "00010000110000011110000101110100111110010010011010111110110100111001111021121221221111122221212221111121122211212212122211121112221211222121211211111111111111111111111", "positions_angstrom": [[8.595, 2.858, 5.5], [7.49, 2.323, 7.81], [4.572, 2.184, 8.094], [4.735, 6.312, 12.161], [8.938, 7.068, 8.751], [7.246, 3.088, 6.401], [4.482, 1.883, 6.505], [7.182, 4.684, 6.684], [8.676, 3.515, 12.622], [4.418, 0.195, 9.807], [0.291, 10.341, 8.164], [3.583, 8.041, 6.048], [9.866, 8.601, 6.458], [5.073, 6.066, 6.612], [10.054, 2.414, 6.102], [0.893, 7.694, 11.818], [2.244, 5.5, 12.322], [4.462, 1.788, 9.629], [3.182, 2.31, 10.528], [5.875, 2.416, 5.821], [7.478, 7.368, 6.65], [3.532, 6.531, 6.652], [8.811, 2.454, 8.732], [4.406, 7.914, 12.305], [6.568, 6.095, 7.187], [8.976, 3.62, 9.858], [1.944, 9.843, 10.501], [3.492, 2.32, 12.142], [2.935, 6.519, 8.173], [3.542, 4.948, 10.119], [10.207, 0.818, 5.764], [3.209, 9.513, 6.636], [4.184, 3.798, 12.461], [6.228, 2.555, 15.484], [0.715, 10.041, 12.812], [2.248, 2.347, 13.135], [8.982, 1.132, 9.632], [2.65, 5.409, 5.838], [6.499, 6.269, 8.808], [5.812, 2.262, 10.407], [4.184, 0.282, 6.26], [2.167, 3.931, 6.379], [10.175, 5.212, 11.859], [8.343, 9.506, 8.277], [10.048, 2.59, 7.712], [7.696, 6.717, 9.8], [4.576, 1.143, 12.417], [9.527, 10.202, 9.174], [7.864, 5.584, 10.936], [0.786, 3.398, 5.676], [3.739, 5.154, 11.701], [0.732, 9.284, 11.41], [9.912, 9.375, 10.489], [3.955, 8.311, 10.768], [0.942, 6.105, 11.527], [2.064, 4.099, 8.014], [3.362, 9.492, 9.823], [3.352, 8.169, 13.487], [1.741, 9.798, 6.04], [8.887, 4.382, 11.29], [8.673, 8.107, 7.482], [3.147, 9.31, 8.238], [1.106, 5.865, 9.925], [5.794, 8.624, 12.715], [7.118, 9.029, 11.835], [3.262, 2.797, 5.975], [2.335, 5.307, 9.084], [7.292, 8.028, 10.6], [6.725, -0.073, 11.136], [6.069, 1.275, 11.692], [8.304, 9.159, 12.883], [0.245, 10.005, 6.574], [4.397, 2.256, 24.12], [5.195, 5.777, 20.418], [3.072, 9.369, 20.184], [1.955, 2.255, 24.181], [9.844, 0.484, 20.053], [3.104, 4.005, 23.755], [9.604, 7.504, 22.166], [1.822, 9.128, 18.546], [0.516, 5.754, 22.656], [9.645, 9.26, 24.117], [6.044, 0.91, 15.286], [2.55, 7.12, 19.101], [10.919, 9.222, 20.539], [6.547, 6.119, 16.581], [10.87, 2.266, 20.563], [9.644, 2.259, 24.119], [7.203, 2.257, 24.174], [3.103, 0.505, 23.754], [6.884, 0.507, 22.356], [5.306, 4.013, 18.494], [8.35, 4.006, 23.748], [4.095, 3.899, 20.053], [1.955, 9.253, 24.18], [0.518, 2.256, 22.651], [9.607, 0.513, 22.163], [1.697, 2.345, 18.44], [4.35, 0.454, 19.922], [5.589, 9.25, 20.55], [8.462, 9.49, 20.018], [6.978, 1.87, 12.803], [3.104, 7.504, 23.757], [0.678, 0.487, 18.527], [1.142, 5.764, 18.071], [5.766, 5.757, 22.646], [6.88, 4.007, 22.357], [8.351, 7.506, 23.749], [9.919, 5.68, 17.0], [6.768, 2.486, 18.798], [4.356, 0.507, 22.169], [8.527, 1.953, 19.598], [7.204, 5.757, 24.172], [4.397, 9.259, 24.126], [9.603, 7.648, 19.979], [4.355, 7.511, 22.17], [4.176, 7.64, 20.085], [8.353, 0.507, 23.746], [1.632, 0.506, 22.365], [0.519, 9.254, 22.65], [10.446, 5.737, 20.316], [9.567, 3.846, 19.968], [2.125, 2.459, 16.528], [5.766, 2.256, 22.648], [7.933, 9.637, 17.228], [0.459, 3.666, 14.821], [3.113, 2.08, 19.907], [1.63, 4.007, 22.369], [1.957, 5.754, 24.187], [4.4, 5.757, 24.123], [7.832, 7.157, 19.176], [7.205, 9.258, 24.174], [2.259, 5.652, 16.474], [10.731, 7.771, 18.369], [9.602, 4.013, 22.164], [4.353, 4.011, 22.167], [9.645, 5.756, 24.128], [5.543, 2.308, 20.524], [1.632, 7.501, 22.368], [6.941, 9.12, 18.772], [5.766, 9.258, 22.651], [6.43, 5.81, 18.52], [4.765, 3.236, 15.419], [6.882, 7.508, 22.358], [7.99, 9.806, 15.002], [10.674, 3.686, 18.358], [0.601, 1.336, 14.431], [9.246, 5.22, 15.052], [10.238, 9.872, 15.33], [2.509, 0.031, 14.853], [7.758, 4.379, 19.273], [5.392, 7.682, 18.496], [5.873, 8.362, 15.775], [7.893, 7.332, 15.091], [2.435, 8.641, 16.701], [5.972, 0.517, 18.645], [7.994, 2.546, 13.492], [7.017, 2.646, 16.91], [7.344, 3.364, 14.562], [8.895, 1.563, 14.14], [2.47, 4.347, 19.039], [4.206, 10.058, 16.03], [2.704, 4.104, 15.031], [10.772, 6.531, 14.298], [1.346, 8.378, 14.589], [3.37, 0.187, 18.086], [6.723, 7.263, 15.799]]}, "run_times": ["melt and quench of 2 cells with the learned potential PET-MAD, 64 runs (167 atoms): 2,367 to 5,486 s each on 4 vCPUs (AMD EPYC, Intel Xeon).", "r²SCAN relaxation, 128 runs (167 atoms): 151 to 1,305 s each on 16 vCPUs (AMD EPYC, Intel Xeon).", "HSE06 single point, 4 runs (167 atoms): 779 to 1,494 s each on 16 vCPUs (AMD EPYC, Intel Xeon)."]}